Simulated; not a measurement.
{"material": "amorphous Al₄₆Ta₃₈Hf₁₆ oxide", "nominal_atomic_percent": {"Al": 15.54, "Hf": 5.41, "O": 66.22, "Ta": 12.84}, "how_its_cells_were_made": "The learned potential PET-MAD-S 1.6 cooled 6 melts of about 99 atoms (starting temperature 4000 to 4500 K) at 87 to 98 K/ps, with its pressure corrected to DFT's, to 45% of their starting temperature, and then to 300 K in a few ps. VASP, in r²SCAN+rVV10 without spin, then relaxed each glass's atoms and volume at 0 K. Springs kept the hot anions from pairing. So fast a quench leaves more disorder than a real glass has, and the composition may really crystallise or unmix.", "cell": "Number 2 of 6. One cell's values scatter about the glass's.", "atoms_in_the_cell": {"Al": 16, "Hf": 6, "O": 66, "Ta": 12}, "structure": {"method": "A learned potential's quench, last relaxed in r²SCAN+rVV10 by our DFT code.", "cubic_cell_side_angstrom": 10.823, "positions_angstrom": {"Al": [[6.65, 7.29, 3.96], [4.67, 5.17, 10.01], [9.94, 3.63, 8.98], [3.36, 6.4, 1.43], [6.58, 5.35, 1.94], [5.36, 2.94, 3.22], [6.12, 4.46, 5.21], [6.13, 2.07, 1.08], [1.05, 6.01, 2.9], [5.58, 10.39, 3.06], [2.84, 3.61, 4.82], [3.54, 1.3, 10.24], [4.27, 3.29, 7.59], [8.61, 2.94, 6.42], [10.26, 10.46, 3.13], [7.58, 1.35, 4.06]], "Hf": [[6.11, 0.4, 6.35], [2.61, 0.28, 4.4], [2.47, 9.41, 1.77], [6.9, 1.96, 9.14], [2.37, 9.27, 9.26], [7.77, 9.1, 8.34]], "O": [[9.75, 7.37, 10.66], [4.24, 0.39, 5.56], [3.84, 10.68, 2.71], [8.74, 5.11, 8.95], [3.51, 4.34, 8.86], [9.12, 9.07, 6.92], [9.1, 9.81, 9.63], [0.42, 2.65, 8.24], [0.11, 6.73, 4.33], [1.49, 10.66, 8.27], [3.81, 6.38, 3.28], [4.49, 3.95, 4.39], [6.07, 9.26, 6.95], [6.7, 10.67, 4.48], [6.87, 7.24, 2.11], [6.67, 2.87, 4.48], [1.84, 7.38, 2.04], [2.89, 2.97, 6.45], [4.03, 8.14, 1.02], [8.11, 1.39, 5.81], [5.31, 4.65, 6.84], [2.28, 2.3, 0.13], [3.43, 7.38, 6.42], [6.78, 8.31, 10.01], [10.11, 3.73, 5.86], [2.29, 4.85, 1.84], [6.42, 3.61, 1.91], [7.65, 4.47, 6.38], [2.43, 2.26, 3.73], [1.12, 9.1, 0.13], [9.51, 9.34, 1.99], [7.2, 7.1, 7.61], [3.04, 6.07, 10.47], [1.16, 10.68, 2.7], [5.69, 2.14, 7.47], [7.11, 0.2, 8.28], [10.07, 6.6, 6.64], [7.92, 5.38, 0.79], [8.18, 7.88, 4.49], [7.73, 1.78, 0.3], [6.15, 1.29, 2.67], [4.15, 2.67, 1.89], [5.32, 6.33, 8.82], [5.26, 1.65, 10.44], [5.34, 8.63, 3.65], [1.6, 5.22, 7.08], [1.61, 4.82, 4.36], [10.46, 9.64, 4.63], [10.35, 0.52, 0.45], [6.27, 9.88, 1.46], [9.06, 1.09, 2.97], [10.51, 5.51, 1.85], [0.3, 2.68, 2.04], [9.71, 3.43, 10.74], [3.36, 1.7, 8.52], [4.13, 8.76, 8.56], [3.18, 10.47, 10.75], [1.29, 0.89, 5.8], [6.17, 4.07, 9.42], [1.56, 7.48, 8.73], [0.34, 5.01, 9.63], [2.63, 9.01, 4.16], [5.11, 5.74, 0.87], [6.64, 5.49, 3.78], [8.58, 2.7, 8.21], [5.63, 7.08, 5.48]], "Ta": [[2.24, 2.97, 1.85], [10.07, 9.19, 0.23], [3.9, 7.67, 4.54], [1.93, 5.69, 8.93], [9.62, 5.52, 0.25], [7.04, 5.26, 8.07], [0.27, 5.3, 5.77], [9.6, 1.94, 1.18], [5.94, 8.23, 0.81], [9.7, 8.14, 5.41], [5.09, 7.63, 7.38], [1.7, 1.57, 7.48]]}}, "density": {"method": "The volume that VASP's r²SCAN+rVV10 gave after the learned potential's quench.", "known_error": "It was 4% from the measured density (root mean square) in 45 oxide glasses and dense films.", "g_per_cm3": 6.2}, "thermal_conductivity": {"method": "Calculated by the harmonic theory of Allen and Feldman, in r²SCAN+rVV10 without spin, by our plane-wave PAW DFT code. That relaxed the cell's atoms again at its volume, to 0.003 eV/Å, and found its force constants by perturbation theory, at 500 eV and Γ. They were interpolated to 4×4×4 wavevectors, with the long-ranged forces of the Born charges. A mode's diffusivity sums its couplings to the others by the heat flux, and we gave that sum's delta function a Gaussian's standard deviation of 1.3 meV, which is four spacings of the lower half of the modes. The modes have Bose–Einstein statistics, and the structure is frozen at every temperature. Anharmonicity, the long free paths of sound waves, any electrons' heat and a film's interfaces are left out.", "known_error": "It usually reads low, and it failed its check on films. For about 55 bulk oxide glasses at room temperature, it gave a median 0.8 of the measured value, and 0.65 to 1.1 for eight in ten. About a quarter of those were measured as diffusivities, which we multiplied by our own heat capacities. For 19 oxide and nitride films the median was 0.8 too, but that range was 0.5 to 1.6, and it predicted the changes between one laboratory's films no better than assuming none. In–Zn and In–Ga–Zn oxides read 0.45 to 0.75, and no oxide of Hf or Zr could be checked. Other temperatures are nearly unchecked, and the cold values can be much lower still, as Si₃N₄'s was at 100 K.", "at_300_k_w_per_m_k": 0.771, "along_x_y_and_z_at_300_k_w_per_m_k": [0.691, 0.777, 0.846], "by_temperature_w_per_m_k": {"100 K": 0.365, "150 K": 0.512, "200 K": 0.623, "250 K": 0.708, "300 K": 0.771, "400 K": 0.855, "500 K": 0.905, "600 K": 0.936}}, "dielectric_response": {"method": "Perturbation theory in r²SCAN+rVV10 by our DFT code, on a shifted 2×2×2 mesh, with the ions' part from the harmonic modes at Γ. One soft mode can dominate that part in a cell.", "known_error": "These weren't themselves checked against measurements. In 356 oxide cells both constants were a median 2% above those of a method in VASP, whose static constant erred by about 25% against measured oxides. That one was 1.6 to 1.8 times too high for five of nine films with much La or Zr, and only 0.4 to 0.6 of the four highest measured constants, those of Nb₂O₅, SrTa₂O₆, LaLuO₃ and a bismuth borate.", "electronic_dielectric_constant": 3.54, "static_dielectric_constant": 11.2, "mean_born_charges_e": {"Al": 3.1, "Hf": 5.03, "O": -2.14, "Ta": 5.14}}, "run_times": ["r²SCAN+rVV10 relaxation, perturbation theory with a field and Allen–Feldman sums in our DFT code (100 atoms): 508 s on 16 vCPUs (AMD EPYC)."]}